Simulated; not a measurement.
{"material": "amorphous Zr₈₉Hf₁₁ oxide", "nominal_atomic_percent": {"Hf": 3.67, "O": 66.67, "Zr": 29.67}, "how_its_cells_were_made": "The learned potential PET-MAD-S 1.6 cooled 6 melts of about 100 atoms (starting temperature 3500 to 4000 K) at 76 to 88 K/ps, with its pressure corrected to DFT's, to 45% of their starting temperature, and then to 300 K in a few ps. VASP, in r²SCAN+rVV10 without spin, then relaxed each glass's atoms and volume at 0 K. Springs kept the hot anions from pairing. So fast a quench leaves more disorder than a real glass has, and the composition may really crystallise or unmix.", "cell": "Number 2 of 6. One cell's values scatter about the glass's.", "atoms_in_the_cell": {"Hf": 3, "O": 66, "Zr": 30}, "structure": {"method": "A learned potential's quench, last relaxed in r²SCAN+rVV10 by our DFT code.", "cubic_cell_side_angstrom": 10.674, "positions_angstrom": {"Hf": [[2.63, 4.34, 6.01], [10.34, 2.79, 4.87], [1.86, 5.89, 3.22]], "O": [[0.82, 3.61, 6.36], [3.49, 7.56, 10.45], [6.22, 1.06, 3.52], [5.33, 9.27, 8.76], [6.22, 3.96, 2.88], [0.03, 3.7, 1.72], [5.35, 2.12, 7.9], [3.82, 2.89, 2.01], [5.86, 4.05, 10.59], [6.32, 0.96, 0.84], [9.11, 3.07, 6.55], [1.74, 9.9, 1.17], [8.54, 0.05, 6.78], [2.36, 8.45, 8.11], [3.98, 3.2, 5.02], [8.3, 3.78, 0.98], [8.68, 3.38, 9.13], [1.08, 1.7, 3.67], [7.26, 5.41, 5.92], [7.52, 7.87, 6.84], [1.36, 2.04, 0.34], [1.21, 10.66, 9.12], [6.18, 6.59, 9.26], [0.3, 0.6, 5.97], [7.12, 0.75, 8.92], [10.18, 8.37, 5.63], [2.21, 6.31, 5.4], [0.26, 2.3, 8.52], [5.05, 8.86, 3.38], [2.37, 5.03, 1.48], [3.65, 0.49, 3.63], [9.46, 0.72, 9.8], [10.15, 5.94, 6.3], [6.63, 4.38, 8.13], [8.98, 3.79, 3.71], [2.84, 3.39, 7.87], [7.97, 8.84, 4.16], [1.36, 5.89, 8.05], [6.5, 2.77, 5.58], [7.83, 8.93, 9.56], [5.65, 6.58, 1.42], [3.16, 0.69, 6.16], [8.92, 1.35, 4.21], [4.31, 10.0, 0.39], [9.02, 6.02, 8.76], [3.92, 5.52, 3.61], [3.96, 2.36, 10.05], [6.62, 9.11, 1.34], [5.66, 10.47, 6.37], [2.38, 7.84, 3.08], [2.46, 8.92, 5.56], [3.65, 5.05, 10.05], [4.52, 5.12, 6.75], [5.85, 6.71, 4.43], [8.93, 1.35, 1.5], [0.13, 6.57, 2.46], [4.68, 7.83, 6.48], [9.47, 9.05, 0.96], [8.28, 6.37, 3.45], [1.35, 4.12, 4.02], [0.83, 7.63, 10.58], [3.47, 0.2, 8.8], [0.24, 9.82, 3.6], [0.35, 4.48, 9.93], [10.3, 8.74, 8.21], [8.51, 6.39, 0.61]], "Zr": [[4.95, 1.38, 5.22], [2.47, 9.32, 10.12], [4.67, 3.89, 8.73], [9.48, 7.73, 9.8], [5.69, 4.55, 4.69], [10.3, 4.41, 7.89], [8.68, 6.9, 5.41], [0.53, 8.64, 2.0], [7.72, 2.36, 2.8], [6.07, 6.43, 7.22], [1.01, 7.55, 6.78], [5.22, 0.84, 9.7], [1.88, 0.08, 4.63], [5.07, 10.58, 2.26], [4.56, 4.62, 1.4], [3.94, 7.55, 4.53], [6.77, 7.67, 2.87], [10.01, 2.62, 10.67], [3.77, 9.6, 7.14], [8.11, 10.52, 0.35], [9.29, 10.15, 4.85], [1.85, 2.86, 2.18], [10.32, 0.25, 8.0], [7.06, 9.66, 7.68], [9.31, 5.18, 2.13], [1.86, 5.87, 10.06], [2.17, 1.86, 9.12], [7.39, 2.57, 7.51], [5.43, 7.99, 10.55], [7.6, 4.96, 10.02]]}}, "density": {"method": "The volume that VASP's r²SCAN+rVV10 gave after the learned potential's quench.", "known_error": "It was 4% from the measured density (root mean square) in 45 oxide glasses and dense films.", "g_per_cm3": 5.91}, "thermal_conductivity": {"method": "Calculated by the harmonic theory of Allen and Feldman, in r²SCAN+rVV10 without spin, by our plane-wave PAW DFT code. That relaxed the cell's atoms again at its volume, to 0.003 eV/Å, and found its force constants by perturbation theory, at 500 eV and Γ. They were interpolated to 4×4×4 wavevectors, with the long-ranged forces of the Born charges. A mode's diffusivity sums its couplings to the others by the heat flux, and we gave that sum's delta function a Gaussian's standard deviation of 1.1 meV, which is four spacings of the lower half of the modes. The modes have Bose–Einstein statistics, and the structure is frozen at every temperature. Anharmonicity, the long free paths of sound waves, any electrons' heat and a film's interfaces are left out.", "known_error": "It usually reads low, and it failed its check on films. For about 55 bulk oxide glasses at room temperature, it gave a median 0.8 of the measured value, and 0.65 to 1.1 for eight in ten. About a quarter of those were measured as diffusivities, which we multiplied by our own heat capacities. For 19 oxide and nitride films the median was 0.8 too, but that range was 0.5 to 1.6, and it predicted the changes between one laboratory's films no better than assuming none. In–Zn and In–Ga–Zn oxides read 0.45 to 0.75, and no oxide of Hf or Zr could be checked. Other temperatures are nearly unchecked, and the cold values can be much lower still, as Si₃N₄'s was at 100 K.", "at_300_k_w_per_m_k": 1.07, "along_x_y_and_z_at_300_k_w_per_m_k": [1.15, 1.0, 1.05], "by_temperature_w_per_m_k": {"100 K": 0.505, "150 K": 0.728, "200 K": 0.885, "250 K": 0.993, "300 K": 1.07, "400 K": 1.16, "500 K": 1.21, "600 K": 1.24}}, "dielectric_response": {"method": "Perturbation theory in r²SCAN+rVV10 by our DFT code, on a shifted 2×2×2 mesh, with the ions' part from the harmonic modes at Γ. One soft mode can dominate that part in a cell.", "known_error": "These weren't themselves checked against measurements. In 356 oxide cells both constants were a median 2% above those of a method in VASP, whose static constant erred by about 25% against measured oxides. That one was 1.6 to 1.8 times too high for five of nine films with much La or Zr, and only 0.4 to 0.6 of the four highest measured constants, those of Nb₂O₅, SrTa₂O₆, LaLuO₃ and a bismuth borate.", "electronic_dielectric_constant": 4.76, "static_dielectric_constant": 24.1, "mean_born_charges_e": {"Hf": 5.12, "O": -2.61, "Zr": 5.23}}, "run_times": ["r²SCAN+rVV10 relaxation, perturbation theory with a field and Allen–Feldman sums in our DFT code (99 atoms): 641 s on 16 vCPUs (AMD EPYC)."]}